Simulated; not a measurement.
{"formula": "RhSF", "space_group": "P3m1", "property": "self-trapping of a carrier as a small polaron", "of": {"carrier": "hole"}, "method": {"name": "r²SCAN+rVV10 supercell at one k-point, searched from several distortions in PBEsol, with the carrier's self-interaction avoided by taking its energy from an orbital of the distorted, neutral cell and its forces from a run with a twentieth of it", "program": "VASP 6.6.1, with our DFT code for the permittivities", "known_error": "In 34 cases in oxides and halides, of which only three were free holes, it agreed with measurement on whether a carrier traps itself."}, "notes": ["A starting distortion around a single atom was calculated for Rh, S and F. Much of the valence-band top lies on Rh.", "The remaining notes are on the crystal's structure and ground state.", "In our tests on compounds of Rh, Ir, Pd, Pt or Au with oxygen or a halogen, the gap in r²SCAN+rVV10 was typically 30 to 50% narrower than HSE06's, which may itself be too wide."], "structure": {"cell": {"a": 3.276, "c": 4.817}, "sites": [["Rh", "1a", 0, 0, 0], ["S", "1b", "1/3", "2/3", 0.2467], ["F", "1c", "2/3", "1/3", 0.7524]], "relaxed_in": "r²SCAN+rVV10", "starting_structure": "a guess, made by putting other elements into another crystal's structure, and relaxing or resizing it with learned potentials"}, "values": {"trapping_energy_eV": 0.0}, "ground_state": {"method": "r²SCAN+rVV10", "program": "our DFT code", "energy_above_hull_meV_per_atom": 0, "magnetic_order": "none"}, "notes_on_the_results": {"notes": ["The supercell has 54 atoms, and its images lie 9.8 Å apart. In that cell, at one mean-value k-point, away from Γ, VASP relaxed six starting distortions with PBEsol, in which none bound the hole, and then the likeliest of them with r²SCAN+rVV10. In r²SCAN+rVV10, at that k-point, the undistorted cell's highest filled orbital is 73% on Rh and 24% on S, counting only what lies within spheres about the atoms.", "No self-trapped hole was found. From the likeliest starting structure it spread too far to count as localised in both functionals, even when the forces that it exerts on the atoms were artificially increased. So the trapping energy is given as 0. A large polaron, wider than the cell, isn't ruled out."]}, "run_times": {"this_property": ["Our DFT code, r²SCAN single point, 2 runs (3 atoms): 3 s (972 k-points) and 4 s (240 k-points) on 4 vCPUs.", "Our DFT code, r²SCAN single point with band energies, 3 runs (3 atoms, 240 k-points): from 3 s (bands at 17 k-points) to 6 s (bands at 193 k-points) on 4 vCPUs (AMD EPYC), summing to 13 s.", "Our DFT code, r²SCAN DFPT Γ-point phonons, permittivity and Born charges with their ground state (3 atoms, 384 k-points, further k-points of its own for the field's response): 19 s on 4 vCPUs (Intel Xeon).", "pydefect, finite-size charge corrections: 2 s on 4 vCPUs (Intel Xeon)."]}}